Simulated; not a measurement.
{"material": "amorphous Hf₇₀Mg₂₂Si₈ oxynitride with 20% N", "family": "amorphous high-κ oxides", "design": {"base": "Hf", "second": "Si", "second_percent": 8, "third": "Mg", "third_percent": 22, "fourth": null, "fourth_percent": 0, "nitrogen": 20}, "nominal_atomic_percent": {"Hf": 26.74, "Mg": 8.4, "N": 12.36, "O": 49.44, "Si": 3.06}, "method": "One cell of this glass, which learned potentials quenched from the melt and DFT then relaxed. One cell's values scatter about the glass's. Springs kept the hot anions from pairing. So fast a quench leaves more disorder than a real glass has, and the composition may really crystallise or unmix. VASP then calculated the cells in r²SCAN+rVV10 at one k-point, without spin. A cell counts as relaxed if no force is over 0.15 eV/Å. A learned potential proposes how the ions follow a strain or a field, and directions in which it slides are pinned. That can leave one cell's modulus a fifth too high. The moduli are Voigt's averages, an upper bound. Neighbours are counted within 1.32 times the cation's usual distance to its three nearest anions, and their means are over the cations. The mean bond length averages each kind of bond's median. The formation energy is from the elements' crystals and molecules, whose runs had their own cutoff and k-meshes, with no correction. The electrons' responses are plain r²SCAN's. The spectrum is of independent electrons on a finer mesh, with the empty bands raised by HSE06's shift. Tauc's line is fitted where α is 30,000 to 200,000 per cm, and no gap is given where it ends well below the cells' lowest transitions. The index is at 633 nm, from ε∞ in a finite field, with that spectrum's dispersion.", "check_against_measurements": {"summary": "Against measurements on dense films and bulk glasses of oxides and oxynitrides, this method's mean error, and its root-mean-square error in a change, were: density 1% low and 5% (45 cases); Young's modulus 18% low and 21% (29 cases); index 1% high and 3% (34 cases); dielectric constant κ 3% low and 37% (76 cases); Tauc gap 13% low and 23% (31 cases, and 1 with no value). Over amorphous materials of all sorts, they were 1% high and 2% for 50 bond lengths, and 1% high and 13% for 53 coordination numbers. No formation energy or thermal conductivity was compared.", "properties": {"density": {"bar": "met", "least_change_taken_as_resolved": "12%"}, "Young's modulus": {"bar": "missed, with an error in a change of 21% (23% among films), against a bar of 11% and 64% for predicting no change", "least_change_taken_as_resolved": "26%"}, "refractive index": {"bar": "missed, with an error in a change of 4.1% among films, against a bar of 3.5% and 19% for predicting no change", "least_change_taken_as_resolved": "7%"}, "dielectric constant κ": {"bar": "missed, with an error in a change of 37% (45% among films), against a bar of 15% and 90% for predicting no change", "least_change_taken_as_resolved": "57%"}, "Tauc gap": {"bar": "missed, with an error in a change of 23%, against a bar of 9% and 39% for predicting no change", "least_change_taken_as_resolved": "26%"}, "mean bond length": {"bar": "missed, with an error in a change of 2.7% among films, against a bar of 2% and 22% for predicting no change", "least_change_taken_as_resolved": "4%"}, "mean coordination number": {"bar": "missed, with an error in a change of 13% (15% among films), against a bar of 10% and 69% for predicting no change", "least_change_taken_as_resolved": "17%"}}}, "atoms_in_the_cell": {"Hf": 26, "Mg": 8, "N": 12, "O": 48, "Si": 3}, "density_g_per_cm3": 8.199, "youngs_modulus_gpa": 138.423, "mean_coordination": 5.784, "mean_bond_length_angstrom": 2.084, "formation_energy_ev_per_atom": -3.096, "static_dielectric_constant": 19.524, "refractive_index": 2.13, "tauc_gap_ev": 4.051, "bulk_modulus_gpa": 127.84, "shear_modulus_gpa": 52.451, "electronic_dielectric_constant": 4.356, "hse06_gap_between_levels_at_gamma_ev": 4.159, "failures": [], "structure_from_the_learned_potential": {"cubic_cell_side_angstrom": 10.613, "positions_angstrom": {"Hf": [[8.341, 7.127, 6.547], [9.372, 6.988, 1.561], [1.946, 7.272, 0.703], [3.18, 7.612, 6.071], [7.22, 1.701, 3.909], [2.29, 2.768, 1.272], [5.517, 0.938, 1.027], [10.167, 4.542, 9.699], [2.374, 9.991, 8.18], [4.861, 3.57, 3.076], [2.7, 4.445, 8.707], [8.044, 3.855, 1.853], [10.31, 9.453, 6.435], [5.018, 0.832, 8.46], [7.977, 9.51, 9.081], [6.786, 5.958, 3.686], [4.802, 7.032, 8.78], [8.572, 8.959, 3.857], [10.349, 1.223, 8.677], [7.47, 6.292, 9.651], [5.342, 4.629, 5.962], [0.977, 8.436, 3.47], [2.688, 1.917, 5.873], [2.743, 5.81, 3.448], [9.299, 1.146, 1.381], [4.444, 10.106, 3.946]], "Mg": [[2.293, 10.362, 0.432], [0.987, 0.867, 3.619], [6.46, 8.587, 1.154], [10.318, 5.831, 4.203], [0.629, 7.422, 8.616], [8.353, 3.798, 6.919], [0.886, 4.741, 6.458], [4.823, 5.471, 0.624]], "N": [[7.793, 8.967, 5.801], [7.295, 1.942, 1.658], [9.842, 7.586, 5.06], [7.071, 5.737, 5.757], [5.852, 5.05, 9.418], [3.621, 0.647, 7.078], [6.779, 3.68, 3.917], [4.707, 5.524, 4.137], [1.497, 8.514, 6.872], [0.819, 6.559, 2.559], [4.924, 8.765, 5.487], [7.473, 7.699, 2.731]], "O": [[2.534, 3.812, 3.001], [2.881, 8.073, 4.088], [9.513, 8.179, 8.004], [0.741, 1.356, 1.783], [6.285, 4.966, 1.847], [9.374, 2.769, 3.197], [6.372, 10.183, 7.664], [5.236, 9.795, 2.119], [5.646, 7.286, 10.574], [9.894, 4.358, 5.449], [1.781, 8.637, 9.778], [6.864, 7.629, 8.205], [3.975, 10.474, 9.721], [0.918, 5.462, 8.254], [4.208, 3.575, 1.091], [3.401, 1.173, 1.216], [4.211, 3.059, 5.186], [9.057, 0.034, 7.726], [8.495, 0.233, 3.109], [8.29, 7.981, 10.577], [6.438, 3.346, 7.376], [4.193, 3.058, 8.586], [0.044, 10.01, 4.481], [2.764, 0.531, 4.28], [0.169, 6.512, 10.519], [8.84, 5.469, 2.943], [9.949, 8.795, 2.215], [9.567, 3.01, 0.461], [4.064, 5.803, 7.152], [3.195, 6.161, 9.76], [0.853, 0.495, 7.082], [6.122, 0.324, 5.045], [8.61, 2.135, 5.559], [6.625, 10.18, 10.455], [2.059, 3.401, 7.11], [5.192, 1.528, 3.099], [1.538, 3.767, 10.229], [1.983, 9.009, 1.797], [9.83, 3.109, 8.265], [6.133, 2.139, 9.738], [8.615, 5.287, 0.373], [0.725, 2.28, 4.903], [1.843, 5.937, 5.274], [3.464, 6.427, 1.68], [1.426, 0.726, 9.565], [8.724, 5.466, 8.279], [3.86, 8.452, 7.901], [9.288, 0.211, 10.226]], "Si": [[9.833, 2.852, 4.774], [6.262, 9.616, 6.082], [5.764, 3.491, 8.884]]}}, "structure_relaxed_by_dft": {"cubic_cell_side_angstrom": 10.585, "positions_angstrom": {"Hf": [[8.349, 7.091, 6.533], [9.347, 6.984, 1.563], [1.96, 7.244, 0.701], [3.187, 7.545, 6.063], [7.161, 1.7, 3.919], [2.269, 2.734, 1.228], [5.463, 0.959, 1.018], [10.157, 4.561, 9.664], [2.41, 9.966, 8.155], [4.813, 3.544, 3.06], [2.715, 4.449, 8.649], [8.032, 3.875, 1.83], [10.301, 9.443, 6.41], [5.056, 0.842, 8.442], [7.992, 9.512, 9.049], [6.742, 5.986, 3.705], [4.806, 7.0, 8.749], [8.546, 8.97, 3.841], [10.36, 1.249, 8.63], [7.466, 6.312, 9.617], [5.358, 4.515, 5.906], [0.978, 8.421, 3.474], [2.634, 1.857, 5.882], [2.726, 5.781, 3.453], [9.239, 1.162, 1.368], [4.408, 10.052, 3.915]], "Mg": [[2.295, 10.297, 0.418], [0.977, 0.874, 3.585], [6.468, 8.593, 1.121], [10.287, 5.814, 4.189], [0.653, 7.42, 8.59], [8.335, 3.801, 6.902], [0.865, 4.69, 6.446], [4.821, 5.445, 0.628]], "N": [[7.775, 8.928, 5.773], [7.228, 1.977, 1.697], [9.822, 7.581, 5.03], [7.053, 5.731, 5.766], [5.865, 5.037, 9.408], [3.665, 0.624, 7.057], [6.66, 3.669, 4.078], [4.661, 5.527, 4.162], [1.505, 8.494, 6.853], [0.801, 6.55, 2.536], [4.908, 8.711, 5.469], [7.478, 7.686, 2.696]], "O": [[2.53, 3.788, 2.946], [2.881, 8.022, 4.081], [9.502, 8.173, 7.989], [0.688, 1.386, 1.763], [6.234, 4.924, 1.914], [9.29, 2.786, 3.192], [6.398, 10.165, 7.632], [5.24, 9.767, 2.105], [5.655, 7.258, 10.549], [9.831, 4.348, 5.442], [1.82, 8.624, 9.759], [6.853, 7.624, 8.166], [4.0, 10.471, 9.715], [0.938, 5.468, 8.212], [4.214, 3.495, 1.044], [3.346, 1.119, 1.267], [4.118, 3.027, 5.166], [9.075, 0.05, 7.686], [8.464, 0.258, 3.091], [8.282, 7.993, 10.548], [6.452, 3.301, 7.377], [4.198, 3.041, 8.553], [0.021, 10.004, 4.455], [2.718, 0.473, 4.288], [0.18, 6.508, 10.471], [8.787, 5.459, 2.952], [9.933, 8.794, 2.203], [9.503, 3.031, 0.455], [4.048, 5.742, 7.16], [3.201, 6.142, 9.75], [0.911, 0.521, 7.035], [6.088, 0.288, 5.015], [8.578, 2.102, 5.559], [6.632, 10.19, 10.417], [2.019, 3.343, 7.121], [5.137, 1.513, 3.106], [1.525, 3.766, 10.183], [2.001, 8.975, 1.809], [9.812, 3.127, 8.229], [6.132, 2.141, 9.745], [8.592, 5.304, 0.371], [0.708, 2.29, 4.861], [1.785, 5.911, 5.26], [3.463, 6.385, 1.689], [1.449, 0.743, 9.542], [8.723, 5.481, 8.239], [3.862, 8.42, 7.872], [9.284, 0.252, 10.17]], "Si": [[9.777, 2.839, 4.761], [6.245, 9.57, 6.067], [5.767, 3.483, 8.877]]}}, "run_times": ["melt and quench on the learned potential PET-MAD-S 1.6 (with VASP's single points, to correct its pressure), 6 runs (97 to 99 atoms): 5,085 to 7,210 s each on 4 vCPUs (AMD EPYC).", "r²SCAN+rVV10 relaxation in VASP, 6 runs (97 to 99 atoms): 263 to 429 s each on 16 vCPUs (AMD EPYC, Intel Xeon).", "r²SCAN response to a field in VASP, 4 runs (97 to 99 atoms): 765 to 1,807 s each on 16 vCPUs (AMD EPYC, Intel Xeon).", "r²SCAN+rVV10 force constants in VASP, 4 runs (97 to 99 atoms): 437 to 798 s each on 16 vCPUs (AMD EPYC, Intel Xeon).", "r²SCAN+rVV10 elastic constants in VASP, 6 runs (97 to 99 atoms): 639 to 1,410 s each on 16 vCPUs (AMD EPYC, Intel Xeon).", "HSE06 levels in VASP, 4 runs (97 to 99 atoms): 178 to 318 s each on 16 vCPUs (AMD EPYC).", "r²SCAN optical spectrum in VASP, 4 runs (97 to 99 atoms): 413 to 1,080 s each on 16 vCPUs (AMD EPYC, Intel Xeon)."]}